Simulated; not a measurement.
{"formula": "SnO2", "space_group": "Pbcn", "property": "self-trapping of a carrier as a small polaron", "of": {"carrier": "electron"}, "method": {"name": "r²SCAN supercell at one k-point, searched from several distortions in PBEsol, with the carrier's self-interaction avoided by taking its energy from an orbital of the distorted, neutral cell and its forces from a run with a twentieth of it", "program": "VASP 6.6.1, with our DFT code for the permittivities", "known_error": "In 34 cases in oxides and halides, of which only three were free holes, it agreed with measurement on whether a carrier traps itself."}, "notes": ["A starting distortion around a single atom was calculated for Sn, and for no other element.", "The values leave out spin–orbit coupling.", "The remaining notes are on the crystal's structure and ground state.", "The gap of an oxide of Zn, Cd, In or tetravalent Sn in r²SCAN is often half the real one."], "structure": {"cell": {"a": 4.731, "b": 5.745, "c": 5.239}, "sites": [["Sn", "4c", 0, 0.1651, 0.25], ["O", "8d", 0.2298, 0.1077, 0.5789]], "relaxed_in": "r²SCAN", "starting_structure": "a calculated one from the Open Quantum Materials Database"}, "values": {"trapping_energy_eV": 0.0}, "ground_state": {"method": "r²SCAN", "program": "our DFT code", "energy_above_hull_meV_per_atom": 17, "magnetic_order": "none"}, "notes_on_the_results": {"notes": ["The supercell has 96 atoms, and its images lie 11.1 Å apart. In that cell, at one mean-value k-point, away from Γ, VASP relaxed two starting distortions with PBEsol, in which none bound the electron, and then the likeliest of them with r²SCAN. In r²SCAN, at that k-point, the undistorted cell's lowest empty orbital is 55% on Sn and 45% on O, counting only what lies within spheres about the atoms, which would miss much of it if it is s-like.", "No self-trapped electron was found. From the likeliest starting structure it spread too far to count as localised in both functionals, even when the forces that it exerts on the atoms were artificially increased. So the trapping energy is given as 0. A large polaron, wider than the cell, isn't ruled out.", "The remaining notes are on the crystal's structure and ground state.", "The crystal lies 17 meV per atom above another structure of this formula, one from the Materials Project in space group P4_2/mnm."]}, "run_times": {"this_property": ["Our DFT code, r²SCAN single point (12 atoms, 72 k-points): 7 s on 4 vCPUs (Intel Xeon Platinum 8488C).", "Our DFT code, r²SCAN DFPT Γ-point phonons, permittivity and Born charges with their ground state (12 atoms, 120 k-points, further k-points of its own for the field's response): 2.6 min on 4 vCPUs (Intel Xeon 6975P-C).", "pydefect, finite-size charge corrections: 5 s on 4 vCPUs (Intel Xeon)."]}}